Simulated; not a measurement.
{"formula": "YCl2F", "space_group": "Immm", "property": "effective masses", "method": {"name": "r²SCAN+rVV10 without spin–orbit coupling or phonons, as the bare bands' conductivity masses, averaged over each edge's carriers at 300 K", "program": "The DFT code and BoltzTraP2 26.3.1", "known_error": "In our tests against HSE06 with spin–orbit coupling, r²SCAN's mean masses were 8% off for the electrons of 12 semiconductors and 13% off for the holes of nine, which were mostly too light."}, "notes": ["The layers lie in the ab plane.", "A carrier's mass is the harmonic mean over directions.", "The distance to the next band is the least at one k-point, among the states within 0.1 eV of the edge.", "Coordinates of k are in the reciprocal axes of the conventional cell.", "The remaining notes are on the crystal's structure and ground state.", "The gap of a halide in r²SCAN+rVV10 is typically 25 to 35% too narrow, by our tests."], "caution": "The crystal's structure or ground state is in some doubt; see the notes after the results.", "values": {"electron_mass_mₑ": 0.84, "electron_masses_by_direction_mₑ": {"along a": 0.49, "along c": 0.82, "along b": 3.1}, "electron_mass_within_layers_mₑ": 0.85, "electron_density_of_states_mass_mₑ": 1.1, "effective_density_of_conduction_states_at_300_K_per_cm3": 2.7e+19, "conduction_bottom_at": "zone-boundary point k = (0, 0, 1)", "distance_to_the_next_conduction_band_eV": 1.44, "hole_mass_mₑ": 2.8, "hole_masses_by_direction_mₑ": {"along a": 1.9, "along c": 2.1, "along b": 13}, "hole_mass_within_layers_mₑ": 3.3, "hole_density_of_states_mass_mₑ": 5.0, "effective_density_of_valence_states_at_300_K_per_cm3": 2.8e+20, "valence_top_at": "near k = (0, 0.4, 0)", "distance_to_the_next_valence_band_eV": 0.04}, "structure": {"cell": {"a": 3.998, "b": 4.311, "c": 11.305}, "sites": [["Y", "2a", 0, 0, 0], ["Cl", "4j", 0.5, 0, 0.1548], ["F", "2d", 0.5, 0, 0.5]], "relaxed_in": "r²SCAN+rVV10", "starting_structure": "a calculated one from the Alexandria database"}, "ground_state": {"method": "r²SCAN+rVV10", "program": "dft", "energy_above_hull_meV_per_atom": 57, "magnetic_order": "none"}, "notes_on_the_results": {"notes": ["The remaining notes are on the crystal's structure and ground state.", "Another structure of this formula, one built by analogy with a form of TbCl₂F, in space group C2/c, lies 53 meV per atom below the crystal."]}, "run_times": {"this_property": ["r²SCAN+rVV10 single point with band energies, 6 runs (4 atoms, 120 k-points): from 6 s (bands at 1 k-point) to 17 s (bands at 320 k-points) on 4 vCPUs (Intel Xeon), summing to 76 s.", "BoltzTraP2, band interpolation and Boltzmann transport (4 atoms, 4 bands, 601 irreducible k-points): 11 s on 4 vCPUs (AMD EPYC).", "Together these used 5.8 vCPU-minutes."]}}